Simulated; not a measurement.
{"formula": "Hf7TiO16", "space_group": "P1", "property": "point defect", "of": {"defect": "N on O's site", "site": ["O", "1a", 0.8755, 0.1294, 0.7555]}, "method": {"name": "HSE06 supercell at one k-point, with the atoms held where r²SCAN left them after a search in PBEsol, and corrected for its size", "program": "VASP 6.6.1, with our DFT code for the band gap and the permittivities, and pydefect 0.10.1 for the correction", "known_error": "Only two deep acceptors' levels were checked, which were 0.06 and 0.13 eV deeper than measured."}, "notes": ["Charges from +3 to −1 were calculated, in a supercell of 96 atoms whose images lie 10.1 Å apart. There, at one mean-value k-point, away from Γ, VASP relaxed 16 defect structures with PBEsol, and then, with r²SCAN, the best at each charge that the defect held. A relaxation stops, often at its first step in the second functional, once it is predicted to gain under 4 meV more in the first or 8 meV in the second, and that gain is counted. One that runs out of steps may have up to 50 meV left. The size correction (after Kumagai and Oba) uses a static permittivity of 22 to 30 by axis. Of three sites it is on the one that is lowest at a charge of −1, by 0.01 and 0.38 eV in PBEsol. Its other charges were started only there, and on another site its levels may differ. Of the 16 sites that O has, only three were calculated.", "In such a compound of Ti, HSE06's gap may be too wide as well as too narrow, and the levels' depths err with it.", "The remaining notes are on the crystal's structure and ground state.", "In a wide-gap oxide of Ti, V, Nb, Ta, Mo or W, the gap in r²SCAN is typically 0 to 15% below the measured edge of absorption, by our tests."], "caution": "Some of these results are doubtful; see the notes after them.", "values": {"host_band_gap_eV": 4.75, "stable_charges": [3, 2, -1], "further_charges_may_be_stable": true, "transition_levels": [{"charges": "+3/+2", "above_valence_band_eV": 1.52, "below_conduction_band_eV": 3.23}, {"charges": "+2/-1", "above_valence_band_eV": 1.59, "below_conduction_band_eV": 3.16}]}, "structure": {"cell": {"a": 7.06, "b": 7.124, "c": 7.235, "alpha": 118.87, "beta": 119.17, "gamma": 90.49}, "sites": [["Hf", "1a", 0, 0, 0], ["Hf", "1a", 0.0075, 0.5163, 0.0634], ["Hf", "1a", 0.0269, 0.5351, 0.5632], ["Hf", "1a", 0.4781, 0.4805, 0.4979], ["Hf", "1a", 0.4913, 0.5043, 0.9958], ["Hf", "1a", 0.5164, 0.0303, 0.5565], ["Hf", "1a", 0.9709, 0.9864, 0.4948], ["Ti", "1a", 0.5167, 0.0335, 0.071], ["O", "1a", 0.0901, 0.3517, 0.2545], ["O", "1a", 0.1578, 0.5201, 0.8902], ["O", "1a", 0.1704, 0.915, 0.8098], ["O", "1a", 0.2937, 0.1664, 0.6597], ["O", "1a", 0.3516, 0.706, 0.3921], ["O", "1a", 0.3646, 0.1249, 0.3001], ["O", "1a", 0.3793, 0.6273, 0.7487], ["O", "1a", 0.4819, 0.3355, 0.1593], ["O", "1a", 0.5891, 0.8594, 0.2433], ["O", "1a", 0.6491, 0.0246, 0.9026], ["O", "1a", 0.6568, 0.4096, 0.7998], ["O", "1a", 0.8001, 0.6686, 0.6678], ["O", "1a", 0.8363, 0.2129, 0.3938], ["O", "1a", 0.8638, 0.6293, 0.3029], ["O", "1a", 0.8755, 0.1294, 0.7555], ["O", "1a", 0.9851, 0.8443, 0.1669]], "relaxed_in": "r²SCAN", "starting_structure": "an ordered model of a disordered alloy, made by putting other elements into a structure from the Materials Project or the Crystallography Open Database and relaxing it with the learned potential PET-OMat"}, "ground_state": {"method": "r²SCAN", "program": "our DFT code", "energy_above_hull_meV_per_atom": 38, "magnetic_order": "none"}, "notes_on_the_results": {"notes": ["VASP then ran HSE06 on five of the defect's structures and on the perfect cell, with the atoms held. Those are the states that were stable in r²SCAN or might become so, and the hybrid hasn't tested any other charge. The valence-band top is the perfect cell's highest level, moved by r²SCAN's step from its k-point to the true top, and the gap of 4.7 eV is HSE06's by our DFT code. These values leave out spin–orbit coupling, which hardly changes the ground state's gap.", "As the Fermi level rises through the gap, the defect's charge goes from +3 to +2, then −1. (+3/+2) lies 1.52 eV above the valence-band top and 3.23 eV below the conduction-band bottom. (+2/−1) lies 1.59 eV above the valence-band top and 3.16 eV below the conduction-band bottom. It takes more than one electron at once (negative U), and there the charge +1 lies 0.01 eV higher and 0 lies 0.20 eV higher.", "Counting from the valence-band top, the study from r²SCAN's energies, in the same gap, has (+3/+2) at 1.34 eV; (+2/−1) at 1.48 eV.", "At a charge of −1, it has 4 Hf at 2.06 to 2.22 Å and 1 O at 2.56 Å, where O had 4 Hf at 2.10 to 2.33 Å and 1 O at 2.53 Å. At a charge of +2, with one unpaired electron and 79% of the atoms' spin on one N and one O, it has 2 O at 1.37 to 2.65 Å and 3 Hf at 2.19 to 2.49 Å, where O had 4 Hf at 2.10 to 2.33 Å and 1 O at 2.53 Å (of which 1 Hf is now 2.40 Å away), and one O atom has moved 1.1 Å towards the defect's site. At a charge of +3, it has 2 O at 1.46 Å and 1 Hf at 2.32 Å, where O had 4 Hf at 2.10 to 2.33 Å and 1 O at 2.53 Å (of which 3 Hf are now 2.36 to 3.33 Å away), and lies 1.1 Å off the site.", "At a charge of +2, HSE06 leaves a force of 1.0 eV/Å, net of any in the perfect cell, on an atom, so that state might gain up to some tenths of an eV by relaxing.", "No charge more positive than +3 was calculated, though it may reach one, so a level may be missing. Only the nearest neighbours are listed, so longer bonds may be left out."]}, "run_times": {"this_property": ["Our DFT code, r²SCAN single point (24 atoms, 48 k-points): 14 s on 16 vCPUs (AMD EPYC).", "Our DFT code, HSE06 single point with band energies (24 atoms, 3×3×3 k-mesh, bands at 2 k-points): 3.2 min on 16 vCPUs (AMD EPYC).", "Our DFT code, r²SCAN single point with band energies (24 atoms, 4×4×4 k-mesh, bands at 4 k-points): 16 s on 16 vCPUs (AMD EPYC).", "Our DFT code, r²SCAN DFPT Γ-point phonons, permittivity and Born charges with their ground state (24 atoms, 48 k-points, further k-points of its own for the field's response): 3.3 min on 16 vCPUs (AMD EPYC).", "pydefect, finite-size charge corrections, 21 runs: 2 to 4 s each on 4 vCPUs, summing to 53 s.", "Its runs, timed or not, include those on the perfect crystal, and the semilocal search for the defect's structures."]}}